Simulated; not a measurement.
{"formula": "Na7Al2Sb5", "space_group": "P2_1/m", "property": "spin–orbit splittings at the band edges", "method": {"name": "r²SCAN with spin–orbit coupling", "program": "dft", "known_error": "In our tests on 11 semiconductors with no atom heavier than tellurium, r²SCAN's split-off energies were typically 5% under the measured ones (in Carrier and Wei, arXiv:cond-mat/0403409), while its gaps are usually too narrow, and its spin splittings have had only one test against measurement (Sakano et al., arXiv:1205.3005)."}, "notes": ["The bands, and so the gap, were made self-consistent with spin–orbit coupling, with no atom moved.", "The crystal has an inversion, which with time reversal keeps every level twofold, so no band's spins are split.", "Coordinates of k are in the reciprocal axes of the conventional cell.", "The remaining notes are on the crystal's structure and ground state.", "Without spin–orbit coupling, a narrow gap in r²SCAN+rVV10 of a compound of Sb, Te, Hg or Tl can be too wide as well as too narrow."], "structure": {"cell": {"a": 7.67, "b": 13.512, "c": 8.141, "beta": 118.08}, "sites": [["Na", "2e", 0.0609, 0.25, 0.2617], ["Na", "2e", 0.2702, 0.25, 0.8582], ["Na", "2e", 0.5995, 0.25, 0.4061], ["Na", "4f", 0.3081, 0.5763, 0.8826], ["Na", "4f", 0.3906, 0.0747, 0.5842], ["Al", "4f", 0.0877, 0.589, 0.1603], ["Sb", "2e", 0.6952, 0.25, 0.8396], ["Sb", "4f", 0.0294, 0.6023, 0.4634], ["Sb", "4f", 0.2776, 0.0796, 0.1517]], "relaxed_in": "r²SCAN+rVV10", "starting_structure": "a calculated one from the Materials Project"}, "values": {"r²SCAN_gap_without_the_coupling_eV": 0.54, "r²SCAN_gap_with_the_coupling_eV": 0.52, "valence_top_at": "near k = (0.46, 0, −0.42)", "conduction_bottom_at": "near k = (0.06, 0, −0.02)", "valence_spin_splitting_meV": 0, "valence_spin_splitting_coefficient_α_eV_Å": 0, "conduction_spin_splitting_meV": 0, "conduction_spin_splitting_coefficient_α_eV_Å": 0}, "ground_state": {"method": "r²SCAN+rVV10", "program": "dft", "energy_above_hull_meV_per_atom": 0, "magnetic_order": "none"}, "notes_on_the_results": {"notes": ["Without the coupling, neither edge is a threefold level that lies clear of the other bands, so no split-off energy is given."]}, "run_times": {"this_property": ["r²SCAN single point, 2 runs (28 atoms): 36 s (60 k-points) and 37 s (18 k-points) on 4 vCPUs.", "r²SCAN single point with band energies (28 atoms, 32 k-points, bands at 95 k-points): 74 s on 16 vCPUs (Intel Xeon).", "r²SCAN single point with band energies, 2 runs (28 atoms, 32 k-points): 98 s (bands at 32 k-points) and 1.9 min (bands at 20 k-points) on 4 vCPUs (Intel Xeon).", "r²SCAN+SOC single point with band energies (28 atoms, 24 k-points, with a search for the band edges over many further k-points): 51 s on 16 vCPUs (AMD EPYC).", "Together these used 52 vCPU-minutes."]}}